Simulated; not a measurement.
{"formula": "C6H10N4", "space_group": "P2_1/c", "property": "Bader charges", "method": {"name": "r²SCAN+rVV10, with Bader's analysis of the density", "program": "our DFT code", "known_error": "In our tests on over 100 crystals, our DFT code's and VASP's mean charges of an element differed by 0.01 e in the median, and by about 0.3 e at most, in perchlorates, where our DFT code's match a calculation with all the electrons."}, "notes": ["Sites are numbered by element in the order of the structure's list, and are given only where an element's atoms differ by 0.05 e or more.", "A Bader charge is not an oxidation state: in a salt it's usually smaller, and in an alloy it also counts how the atoms share the space.", "Our own script averages the atoms' charges, and gives any maximum of the density on a bond between two like atoms of a non-metal or metalloid to those atoms.", "The remaining notes are on the crystal's structure and ground state.", "In a crystal of molecules, the gap in r²SCAN+rVV10 was typically 35 to 45% narrower than by G₀W₀ in our tests."], "caution": "The crystal's structure or ground state is in some doubt; see the notes after the results.", "values": {"mean_charges_e": {"C": 0.63, "H": 0.13, "N": -1.26}, "charges_of_unlike_sites_e": {"C1": 1.22, "C2": 0.31, "C3": 0.35, "H1": 0.02, "H2": 0.03, "H3": 0.03, "H4": 0.03, "H5": 0.52, "N1": -1.22, "N2": -1.3}, "mean_basin_volumes_Å3": {"C": 7.3, "H": 5.5, "N": 14.2}}, "structure": {"cell": {"a": 5.11, "b": 9.966, "c": 7.094, "beta": 120.44}, "sites": [["C", "4e", 0.0603, 0.0392, 0.1013], ["C", "4e", 0.0943, 0.151, 0.3824], ["C", "4e", 0.3977, 0.1688, 0.3858], ["H", "4e", 0.0108, 0.7468, 0.1197], ["H", "4e", 0.1256, 0.0953, 0.5258], ["H", "4e", 0.4321, 0.228, 0.8494], ["H", "4e", 0.4055, 0.6404, 0.9576], ["H", "4e", 0.5064, 0.0665, 0.1587], ["N", "4e", 0.107, 0.5746, 0.3181], ["N", "4e", 0.3541, 0.0769, 0.2117]], "relaxed_in": "r²SCAN+rVV10", "starting_structure": "a measured one from the Crystallography Open Database"}, "ground_state": {"method": "r²SCAN+rVV10", "program": "our DFT code", "energy_above_hull_meV_per_atom": 173, "magnetic_order": "none"}, "notes_on_the_results": {"notes": ["The remaining notes are on the crystal's structure and ground state.", "Its volume ends 6% smaller than in the measured structure from which it began. The calculation leaves out thermal and zero-point expansion.", "Another structure of this formula, a measured one (COD 4039025) in space group P2_1/c too, made of separate C₆H₁₀N₄ molecules whose atoms are bonded differently, lies 68 meV per atom below the crystal."]}, "run_times": {"this_property": ["Our DFT code, r²SCAN+rVV10 single point with Bader charges (40 atoms, 120 k-points): 17 s on 16 vCPUs (AMD EPYC)."]}}